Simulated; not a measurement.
{"formula": "RaF4", "space_group": "R-3m", "property": "refractive index and optical absorption", "method": {"name": "r²SCAN by independent particles, moved to HSE06's gap, without excitons, local fields, phonons or spin–orbit coupling", "program": "dft", "known_error": "In our tests on 54 crystals with direct gaps over 1.2 eV, it missed the refractive index measured below the gap by 3% on average, while Abbe numbers were about a quarter too high, and absorption near the edge was often only half the measured."}, "notes": ["The onsets share the error of HSE06's gap. In our tests on 150 semiconductors to which it gave 1 to 4 eV, HSE06 missed the measured gap by 0.3 eV on average, and was up to about 1 eV too narrow in ionic ones.", "Coordinates of k are in the reciprocal axes of the conventional cell.", "The remaining notes are on the crystal's structure and ground state.", "Nearly all the compounds of Ra from which the hull is built are copies of like elements' compounds, so a missing competing phase is likelier than usual.", "The gap of a halide in r²SCAN is typically 25 to 35% too narrow, by our tests."], "caution": "Some of these results are doubtful; see the notes after them.", "values": {"refractive_index_at_long_wavelengths": 2.05, "electronic_permittivity": 4.78, "refractive_index_at_589_nm": 2.32, "refractive_index_at_589_nm_by_polarisation": {"across c": 1.53, "along c": 3.92}, "birefringence_at_long_wavelengths": 1.603, "birefringence_at_589_nm": 2.389, "abbe_number": 3.7, "onset_of_direct_absorption_at_1_per_μm_eV": 3.0, "onset_above_band_gap_eV": 0.02, "onset_of_direct_absorption_at_10_per_μm_eV": 3.0, "direct_absorption_at_589_nm_per_μm": 0, "efficiency_of_an_ideal_solar_cell_0.5_μm_thick_by_direct_absorption_percent": 4.6}, "structure": {"cell": {"a": 4.819, "c": 11.241}, "sites": [["Ra", "3a", 0, 0, 0], ["F", "6c", 0, 0, 0.2455], ["F", "6c", 0, 0, 0.4284]], "relaxed_in": "r²SCAN", "starting_structure": "a guess, made by putting other elements into another crystal's structure, with its cell estimated from like compounds, by learned potentials and a fit to DFT's volumes"}, "ground_state": {"method": "r²SCAN", "program": "dft", "energy_above_hull_meV_per_atom": 0, "magnetic_order": "none"}, "notes_on_the_results": {"notes": ["Every transition is moved up by 0.99 eV, which makes the least direct gap 3.00 eV, as in HSE06. That is also its band gap, to within 0.02 eV.", "The transition across r²SCAN's least direct gap, at a point near k = (0.19, 0, 0.55), is allowed: its Kane energy 2|p|²/m is 1.70 eV, as a mean over polarisations (0.00 across c and 5.1 along c).", "Some polarisation reaches 1 per μm at 3.00 eV, and at 3.38 eV all of them do, a spread of 0.38 eV. By axis, it is first reached at 3.38 eV across c and 3.00 eV along c.", "Up to 10 eV, the mean ε₂, smoothed by 0.1 eV, has peaks of 23 at 3.1 eV and 1.4 at 8.9 eV.", "The mean indices, the absorption, its onsets and the efficiency are from n and k averaged over the three principal polarisations, whose permittivities are the eigenvalues of the complex tensor. The electronic permittivity is the mean of those eigenvalues in the static limit, and so needn't be the mean index squared.", "Sunlight (AM1.5G) offers 2.0 mA/cm² above the band gap of 2.98 eV, of which a film 500 nm thick on a mirror, with no reflection at its front, absorbs 1.9. With only the radiative loss of a perfect absorber with that gap, a film's efficiency would be 4.6%.", "At photon energies where a polarisation has a negative ε₁ and an ε₂ under 0.05, it reflects light and hardly absorbs it, so its k counts as zero in the absorption, the onsets and the efficiency.", "Spin–orbit coupling, which is left out, narrows the least direct gap by 0.07 eV, and may move the onsets by as much.", "The remaining notes are on the crystal's structure and ground state.", "The crystal's relaxation began in space group P-1 with 10 atoms in the primitive cell, and ended within 0.03 Å of the higher symmetry of space group R-3m."]}, "run_times": {"this_property": ["HSE06 single point with band energies (5 atoms, 5×5×5 k-mesh, bands at 10 k-points): 12 s on 16 vCPUs (Intel Xeon).", "r²SCAN single point with independent-particle optics, 2 runs (5 atoms, 6×6×6 k-mesh): 15 s (1 k-point for the optics, 14 empty bands) and 60 s (22 empty bands, k·p interpolation between the k-points) on 4 vCPUs (Intel Xeon).", "Together these used 8.2 vCPU-minutes."]}}